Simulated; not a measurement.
{"formula": "Mg3Mn2O8", "space_group": "Cmce", "property": "band gap", "method": {"name": "HSE06, without phonons or spin–orbit coupling", "program": "dft", "known_error": "In our tests on 44 magnetic insulators of 3d metals, HSE06 missed the measured gap, mostly an edge of absorption, by 0.7 eV on average, and was usually too wide."}, "notes": ["Whether the gap is direct is judged in the zone of the magnetic cell, which is twice as large as the crystal's primitive cell and folds its bands.", "Excitations within a partly filled d shell can absorb light far below this gap.", "The remaining notes are on the crystal's structure and ground state.", "r²SCAN+U can choose the wrong magnetic order, or give one to a crystal that really has none."], "values": {"band_gap_eV": 2.75, "gap_type": "direct", "least_direct_gap_eV": 2.75, "sizes_of_the_largest_moments_within_atomic_spheres_μB": {"Mn": 1.54}}, "structure": {"cell": {"a": 6.03, "b": 11.301, "c": 8.221}, "sites": [["Mg", "4a", 0, 0, 0], ["Mg", "8e", 0.25, 0.1367, 0.25], ["Mn", "8f", 0, 0.12, 0.6202], ["O", "8f", 0, 0.0039, 0.2472], ["O", "8f", 0, 0.2467, 0.7281], ["O", "16g", 0.2278, 0.1187, 0.5029]], "relaxed_in": "r²SCAN+U (U = 1.7 eV on Mn)", "starting_structure": "a guess, made by putting other elements into another crystal's structure, and relaxing or resizing it with learned potentials"}, "ground_state": {"method": "r²SCAN+U", "program": "dft", "energy_above_hull_meV_per_atom": 205, "band_gap_eV": 1.43, "magnetic_order": "antiferromagnetic"}, "run_times": {"this_property": ["HSE06 single point with band energies (52 atoms, 18 k-points, bands at 6 k-points, spin-polarised): 85 s on 32 vCPUs (Intel Xeon)."]}}